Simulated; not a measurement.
{"formula": "Mg2SnNb2O8", "space_group": "C2/c", "property": "refractive index and optical absorption", "method": {"name": "r²SCAN by independent particles, moved to HSE06's gap, without excitons, local fields, phonons or spin–orbit coupling", "program": "dft", "known_error": "In our tests on 54 crystals with direct gaps over 1.2 eV, it missed the refractive index measured below the gap by 3% on average, while Abbe numbers were about a quarter too high, and absorption near the edge was often only half the measured."}, "notes": ["The onsets share the error of HSE06's gap. In our tests on 25 oxides of early transition metals to which it gave 2 to 4 eV, HSE06 missed the measured gap, mostly an edge of absorption, by 0.4 eV on average, and was usually too wide.", "Coordinates of k are in the reciprocal axes of the conventional cell.", "The remaining notes are on the crystal's structure and ground state.", "The gap in r²SCAN is typically 20 to 30% too narrow, by our tests."], "structure": {"cell": {"a": 20.671, "b": 5.995, "c": 5.234, "beta": 91.21}, "sites": [["Mg", "8f", 0.2314, 0.1387, 0.2453], ["Sn", "4e", 0, 0.1991, 0.25], ["Nb", "8f", 0.1269, 0.3254, 0.7281], ["O", "8f", 0.0695, 0.1159, 0.6117], ["O", "8f", 0.0834, 0.4186, 0.032], ["O", "8f", 0.1926, 0.3889, 0.4504], ["O", "8f", 0.1957, 0.1456, 0.8825]], "relaxed_in": "r²SCAN", "starting_structure": "a calculated one from the Materials Project"}, "values": {"refractive_index_at_long_wavelengths": 2.2, "electronic_permittivity": 4.85, "refractive_index_at_589_nm": 2.3, "refractive_index_at_589_nm_by_polarisation": {"along b": 2.23, "at 14° from c": 2.28, "at 16° from a": 2.39}, "birefringence_at_long_wavelengths": 0.137, "birefringence_at_589_nm": 0.164, "abbe_number": 16, "onset_of_direct_absorption_at_1_per_μm_eV": 3.45, "onset_above_band_gap_eV": 0.04, "onset_of_direct_absorption_at_10_per_μm_eV": 3.68, "direct_absorption_at_589_nm_per_μm": 0, "efficiency_of_an_ideal_solar_cell_0.5_μm_thick_by_direct_absorption_percent": 1.4}, "ground_state": {"method": "r²SCAN", "program": "dft", "energy_above_hull_meV_per_atom": 93, "magnetic_order": "none"}, "notes_on_the_results": {"notes": ["Every transition is moved up by 0.79 eV, which makes the least direct gap 3.44 eV, as in HSE06. The band gap in HSE06 is 3.41 eV, and without phonons nothing is absorbed between the two.", "The transition across r²SCAN's least direct gap, at a point near k = (1, 0.32, 0), is weak: its Kane energy 2|p|²/m is 0.07 eV, as a mean over polarisations. The first transition at that point whose mean Kane energy is 1 eV or more lies 1.21 eV higher.", "Some polarisation reaches 1 per μm at 3.44 eV, and at 3.60 eV all of them do, a spread of 0.16 eV. The first polarisation lies at 35° from a and the last at 12° from c, 69° apart.", "Up to 10 eV, the mean ε₂, smoothed by 0.1 eV, has peaks of 5.1 at 4.5 eV, 6.3 at 6.7 eV and 4.8 at 9.0 eV."]}, "run_times": {"this_property": ["HSE06 single point with band energies (26 atoms, 36 k-points, bands at 4 k-points): 22 s on 16 vCPUs (AMD EPYC).", "r²SCAN single point with independent-particle optics (26 atoms, 48 k-points, 24-point k-mesh for the optics, 201 bands, k·p interpolation between the k-points): 90 s on 4 vCPUs (AMD EPYC).", "r²SCAN single point with independent-particle optics (26 atoms, 48 k-points, 1 k-point for the optics, 60 empty bands): 32 s on 4 vCPUs (AMD EPYC).", "Together these used 14 vCPU-minutes."]}}